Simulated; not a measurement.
{"formula": "SrInAlS4", "space_group": "Cmcm", "property": "effective masses", "method": {"name": "r²SCAN+rVV10 without spin–orbit coupling or phonons, as the bare bands' conductivity masses, averaged over each edge's carriers at 300 K", "program": "The DFT code and BoltzTraP2 26.3.1", "known_error": "In our tests against HSE06 with spin–orbit coupling, r²SCAN's mean masses were 8% off for the electrons of 12 semiconductors and 13% off for the holes of nine, which were mostly too light."}, "notes": ["A carrier's mass is the harmonic mean over directions.", "The distance to the next band is the least at one k-point, among the states within 0.1 eV of the edge.", "The remaining notes are on the crystal's structure and ground state.", "The gap in r²SCAN+rVV10 is typically 20 to 30% too narrow, by our tests."], "structure": {"cell": {"a": 7.829, "b": 11.825, "c": 7.798}, "sites": [["Sr", "4a", 0, 0, 0], ["In", "4c", 0, 0.3578, 0.25], ["Al", "4c", 0, 0.6383, 0.25], ["S", "8f", 0, 0.2486, 0.518], ["S", "8g", 0.2196, 0.5122, 0.25]], "relaxed_in": "r²SCAN+rVV10", "starting_structure": "a calculated one from the Alexandria database"}, "values": {"electron_mass_mₑ": 0.31, "electron_masses_by_direction_mₑ": {"along c": 0.19, "along b": 0.42, "along a": 0.5}, "electron_density_of_states_mass_mₑ": 0.33, "effective_density_of_conduction_states_at_300_K_per_cm3": 4.7e+18, "conduction_bottom_at": "Γ", "distance_to_the_next_conduction_band_eV": 0.66, "hole_mass_mₑ": 1.5, "hole_masses_by_direction_mₑ": {"along a": 0.66, "along c": 2.6, "along b": 30}, "hole_density_of_states_mass_mₑ": 2.9, "effective_density_of_valence_states_at_300_K_per_cm3": 1.3e+20, "valence_top_at": "Γ", "distance_to_the_next_valence_band_eV": 0.13}, "ground_state": {"method": "r²SCAN+rVV10", "program": "dft", "energy_above_hull_meV_per_atom": 97, "magnetic_order": "none"}, "run_times": {"this_property": ["r²SCAN+rVV10 single point with band energies, 6 runs (14 atoms, 36 k-points): from 7 s (bands at 36 k-points) to 17 s (bands at 248 k-points) on 16 vCPUs (AMD EPYC), summing to 68 s.", "BoltzTraP2, band interpolation and Boltzmann transport (14 atoms, 3 bands, 519 irreducible k-points): 9 s on 4 vCPUs (AMD EPYC).", "Together these used 19 vCPU-minutes."]}}